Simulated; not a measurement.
{"formula": "YPt2Cu2", "space_group": "I4/mmm", "property": "orbital make-up of the electronic states", "method": {"name": "r²SCAN, with Löwdin's projections of the states", "program": "our DFT code", "known_error": "In our tests on 61 crystals, our DFT code and VASP agreed within 0.05 eV on a centre and 1 point on a share nine times in ten, but another choice of orbitals often changes a share by 10 to 60% of itself, and typically moves a centre by 0.1 eV, or by 0.3 for an early metal's d and 0.7 for a metal's p."}, "notes": ["Our DFT code projects the states on free atoms' orbitals, made orthogonal by Löwdin's method, and our own script averages over energy, so counts and shares are approximate.", "A shell's centre is the mean energy of the middle 80% of its filled states, over all its element's atoms, and its marks are the means around their 10% and 90% points. Its count includes its share of the bonds, so a formally empty shell has one too.", "Energies are from the Fermi level, and states are counted down to −12 eV, or −17 for Y 4d. A shell may have gaps between its marks, so its centre is a mean and needn't be a level. Weight in a distant band can pull a mark far out, and the centre too.", "Densities of states are of both spins, and are converged to about 5%, except beside narrow peaks and in dips. Those at the Fermi level are averaged over about 0.1 eV, so beside a steep edge they take in its tail.", "The d shell of Y is wide enough to take in part of the neighbours' states, so its weight in the filled states and at the Fermi level can be too high.", "These states are calculated without spin–orbit coupling, which would split Pt 5d."], "caution": "Some of these results are doubtful; see the notes after them.", "values": {"filled_shells": {"Y 4d": {"electrons_per_atom": 1.9, "centre_eV": -3.17, "lower_mark_eV": -5.5, "upper_mark_eV": -0.8}, "Pt 5d": {"electrons_per_atom": 9.1, "centre_eV": -3.36, "lower_mark_eV": -4.9, "upper_mark_eV": -1.3}, "Cu 3d": {"electrons_per_atom": 9.8, "centre_eV": -2.65, "lower_mark_eV": -4.3, "upper_mark_eV": -1.4}}, "states_at_the_fermi_level_per_eV_per_atom": 0.28, "mean_states_per_eV_per_atom_in_ranges_from_the_fermi_level": {"−1.5 to 0 eV": 0.85, "−0.3 to 0 eV": 0.3, "0 to 0.3 eV": 0.32, "0 to 1.5 eV": 0.42}, "shares_at_the_fermi_level_percent": {"Pt 5d": 25, "Y 4d": 19, "Cu 3d": 13, "the rest": 42}, "states_at_the_fermi_level_per_eV_per_atom_of_its_element": {"Y 4d": 0.28, "Pt 5d": 0.18, "Cu 3d": 0.095}}, "structure": {"cell": {"a": 3.766, "c": 12.132}, "sites": [["Y", "2a", 0, 0, 0], ["Pt", "4e", 0, 0, 0.3909], ["Cu", "4d", 0, 0.5, 0.25]], "relaxed_in": "r²SCAN", "starting_structure": "a calculated one from the Alexandria database"}, "ground_state": {"method": "r²SCAN", "program": "our DFT code", "energy_above_hull_meV_per_atom": 93, "magnetic_order": "none"}, "notes_on_the_results": {"notes": ["Within 1.5 eV of the Fermi level the density of states, per eV and atom and averaged over about 0.1 eV, is highest (2.61) at the lower end of that range. Within 1.5 eV of the Fermi level it is lowest (0.26) at −0.65 eV.", "The rest of the states lies in shells that aren't named, such as most elements' outer s, or in no orbital, as between the atoms. At the Fermi level it is so large that the named shells are a poor description. Most metals' empty p shells aren't projected on, so their neighbours' counts and shares take in part of that weight."]}, "run_times": {"this_property": ["Our DFT code, r²SCAN single point with density of states (5 atoms, 10×10×10 k-mesh, 18×18×18 k-mesh for the density of states): 25 s on 16 vCPUs (Intel Xeon)."]}}